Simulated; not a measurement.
{"formula": "ZnInAlO4", "space_group": "Cmcm", "property": "Raman spectrum", "method": {"name": "harmonic modes at Γ, from force constants, Born charges and Raman tensors by perturbation theory in r²SCAN, with Placzek's formula for a powder's areas at 532 nm and 300 K, off resonance", "program": "The DFT code, with our own scripts for the modes, their symmetries and their areas", "known_error": "In our tests on 40 insulators, half of 110 measured Raman lines were met within 1.4%, and nine in ten within 7%; the line of largest area was the one that is measured strongest in 8 of 10 crystals (whose spectra we took from memory), and no efficiency was set against a measured one."}, "notes": ["Strongest means of largest area. Widths aren't calculated, and a narrow line may stand taller.", "Only a few kinds of bond are examined in naming a mode's motion, so it may also stretch others.", "The remaining notes are on the crystal's structure and ground state.", "The gap of an oxide of Zn, Cd, In or tetravalent Sn in r²SCAN is often half the real one."], "caution": "Some of these results are doubtful; see the notes after them.", "structure": {"cell": {"a": 5.771, "b": 8.797, "c": 6.348}, "sites": [["Zn", "4c", 0, 0.3353, 0.25], ["In", "4a", 0, 0, 0], ["Al", "4c", 0, 0.6494, 0.25], ["O", "8f", 0, 0.2409, 0.5213], ["O", "8g", 0.2355, 0.5143, 0.25]], "relaxed_in": "r²SCAN", "starting_structure": "a calculated one from the Alexandria database"}, "values": {"lines_allowed_by_symmetry": 18, "strongest_line_cm-1": 549, "strongest_line_percent_of_area": 25, "strongest_line_efficiency_1e-9_per_cm_per_sr": 6.2, "total_efficiency_1e-9_per_cm_per_sr": 25, "lines": [{"frequency_cm-1": 80, "symmetry": "B3g", "area_percent_of_strongest": "<1", "kinetic_energy_and_motion": "Zn 62%, O 23%, Al 16%"}, {"frequency_cm-1": 109, "symmetry": "B1g", "area_percent_of_strongest": "<1", "kinetic_energy_and_motion": "Zn 97%"}, {"frequency_cm-1": 163, "symmetry": "Ag", "area_percent_of_strongest": 4, "kinetic_energy_and_motion": "Zn 86%"}, {"frequency_cm-1": 243, "symmetry": "B1g", "area_percent_of_strongest": "<1", "kinetic_energy_and_motion": "O 62%, Al 38%"}, {"frequency_cm-1": 290, "symmetry": "B1g", "area_percent_of_strongest": "<1", "kinetic_energy_and_motion": "O 83%"}, {"frequency_cm-1": 316, "symmetry": "B2g", "area_percent_of_strongest": 43, "kinetic_energy_and_motion": "O 100%"}, {"frequency_cm-1": 344, "symmetry": "Ag", "area_percent_of_strongest": 13, "kinetic_energy_and_motion": "O 51%, Al 39%"}, {"frequency_cm-1": 358, "symmetry": "B3g", "area_percent_of_strongest": "<1", "kinetic_energy_and_motion": "O 40%, Al 37%, Zn 23%"}, {"frequency_cm-1": 359, "symmetry": "B2g", "area_percent_of_strongest": 6, "kinetic_energy_and_motion": "O 100%"}, {"frequency_cm-1": 425, "symmetry": "Ag", "area_percent_of_strongest": 60, "kinetic_energy_and_motion": "O 97%"}, {"frequency_cm-1": 426, "symmetry": "B1g", "area_percent_of_strongest": 10, "kinetic_energy_and_motion": "O 85%, Al 15%"}, {"frequency_cm-1": 511, "symmetry": "B3g", "area_percent_of_strongest": 22, "kinetic_energy_and_motion": "O 94%"}, {"frequency_cm-1": 517, "symmetry": "B3g", "area_percent_of_strongest": 6, "kinetic_energy_and_motion": "O 86%"}, {"frequency_cm-1": 549, "symmetry": "Ag", "area_percent_of_strongest": 100, "kinetic_energy_and_motion": "O 78%, Al 20%"}, {"frequency_cm-1": 608, "symmetry": "B1g", "area_percent_of_strongest": 22, "kinetic_energy_and_motion": "O 68%, Al 32%; stretches Al–O"}, {"frequency_cm-1": 701, "symmetry": "Ag", "area_percent_of_strongest": 30, "kinetic_energy_and_motion": "O 89%; stretches Al–O"}, {"frequency_cm-1": 753, "symmetry": "Ag", "area_percent_of_strongest": 55, "kinetic_energy_and_motion": "O 78%, Al 22%; stretches Al–O"}, {"frequency_cm-1": 782, "symmetry": "B3g", "area_percent_of_strongest": 27, "kinetic_energy_and_motion": "O 58%, Al 42%; stretches Al–O"}], "optical_modes_by_where_symmetry_allows_them": {"Raman": "6Ag + 5B1g + 2B2g + 5B3g", "infrared": "6B1u + 7B2u + 5B3u", "neither Raman nor infrared": "3Au"}, "mean_electronic_permittivity": 3.68}, "ground_state": {"method": "r²SCAN", "program": "dft", "energy_above_hull_meV_per_atom": 92, "magnetic_order": "none"}, "notes_on_the_results": {"notes": ["In the vibration at 549 cm⁻¹, with the largest move of an atom taken as 0.1 Å, the first-order changes of length include −0.01 to +0.05 Å for Al–O (1.74 to 1.81 Å long, and changing most at 1.81), −0.10 to −0.03 Å for Zn–O (1.91 to 2.08 Å long, and changing most at 1.91) and +0.01 to +0.06 Å for In–O (2.12 to 2.21 Å long, and changing most at 2.12).", "For the three strongest lines, the sites with at least 15% of the kinetic energy are: O1 (68%) and Al (20%) in the Ag line at 549 cm⁻¹; O2 (78%) and O1 (19%) in the Ag line at 425 cm⁻¹; O1 (77%) and Al (22%) in the Ag line at 753 cm⁻¹. An element's sites are numbered in the structure's order.", "With a least direct gap of only 2.39 eV in r²SCAN, the Raman strengths are rough, and in our test a gap of 1.2 eV gave ZnO the wrong strongest line. They grow fast as a gap narrows, so any error in the gap shows in them, and a laser of 2.33 eV that is near the real gap, or above it, gives other strengths, by resonance.", "A separate calculation of its harmonic spectrum, by frozen waves, found no imaginary mode at its own wavevectors."]}, "run_times": {"this_property": ["r²SCAN DFPT Γ-point phonons, permittivity and Born charges with their ground state (14 atoms, 90 k-points, further k-points of its own for the field's response): 3.3 min on 4 vCPUs (Intel Xeon Platinum 8375C).", "r²SCAN DFPT Raman tensors and χ⁽²⁾ with their ground state (14 atoms, 100 k-points, further k-points of its own for the field's response): 85 s on 16 vCPUs (AMD EPYC).", "Together these used 36 vCPU-minutes."]}}